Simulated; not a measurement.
{"formula": "Pr3NdZr4O14", "space_group": "R-3m", "property": "orbital make-up of the electronic states", "method": {"name": "r²SCAN, with Löwdin's projections of the states", "program": "our DFT code", "known_error": "In our tests on 61 crystals, our DFT code and VASP agreed within 0.05 eV on a centre and 1 point on a share nine times in ten, but another choice of orbitals often changes a share by 10 to 60% of itself, and typically moves a centre by 0.1 eV, or by 0.3 for an early metal's d and 0.7 for a metal's p."}, "notes": ["Our DFT code projects the states on free atoms' orbitals, made orthogonal by Löwdin's method, and our own script averages over energy, so counts and shares are approximate.", "A shell's centre is the mean energy of the middle 80% of its filled states, over all its element's atoms, and its marks are the means around their 10% and 90% points. Its count includes its share of the bonds, so a formally empty shell has one too.", "What a shell has below the lowest energy that is counted, as in the 2s bands of N, O and F, is left out, so its count can be short.", "Energies are from the valence-band top, and states are counted down to −12 eV. A shell may have gaps between its marks, so its centre is a mean and needn't be a level. Weight in a distant band can pull a mark far out, and the centre too.", "The shares of the highest filled and the lowest empty state are means over any states that are degenerate with them. Those within 0.3 eV can differ, since a flatter band nearby can outweigh that state.", "The rest of the states lies in shells that aren't named, such as most elements' outer s, or in no orbital, as between the atoms. Most metals' empty p shells aren't projected on, so their neighbours' counts and shares take in part of that weight.", "The d shells of Pr and Nd are wide enough to take in part of the neighbours' states, so their weight in the filled states can be too high.", "The remaining notes are on the crystal's structure and ground state.", "Pr and Nd are calculated as trivalent, with their 4f electrons held in the core, so those moments and levels are left out. Their PAW files are pslibrary's, regenerated with an added f projector that was set by agreement with VASP.", "Pr's filled 4f level can really lie above the anions' bands, and narrow the gap greatly.", "The gap in r²SCAN is usually too narrow, unless a real 4f level lies inside it."], "values": {"filled_shells": {"Pr 5d": {"electrons_per_atom": 1.2, "centre_eV": -2.35, "lower_mark_eV": -3.4, "upper_mark_eV": -0.9}, "Nd 5d": {"electrons_per_atom": 1.2, "centre_eV": -2.34, "lower_mark_eV": -3.3, "upper_mark_eV": -0.9}, "Zr 4d": {"electrons_per_atom": 1.7, "centre_eV": -2.78, "lower_mark_eV": -3.6, "upper_mark_eV": -1.2}, "O 2p": {"electrons_per_atom": 4.9, "centre_eV": -1.72, "lower_mark_eV": -3.3, "upper_mark_eV": -0.4}}, "shares_within_0.3_eV_of_the_valence_band_top_percent": {"O 2p": 96, "Zr 4d": 1, "Pr 5d": 1, "the rest": 2}, "shares_within_0.3_eV_of_the_conduction_band_bottom_percent": {"Zr 4d": 57, "O 2p": 20, "Pr 5d": 1, "the rest": 21}, "shares_of_the_highest_filled_state_percent": {"O 2p": 98, "the rest": 2}, "shares_of_the_lowest_empty_state_percent": {"Zr 4d": 54, "O 2p": 17, "the rest": 28}}, "structure": {"cell": {"a": 7.601, "c": 18.623}, "sites": [["Pr", "9d", 0.5, 0, 0.5], ["Nd", "3a", 0, 0, 0], ["Zr", "3b", 0, 0, 0.5], ["Zr", "9e", 0.5, 0, 0], ["O", "6c", 0, 0, 0.124], ["O", "18h", 0.1388, 0.8612, 0.4444], ["O", "18h", 0.1391, 0.8609, 0.6942]], "relaxed_in": "r²SCAN", "starting_structure": "a guess, made by putting other elements into another crystal's structure, and relaxing or resizing it with learned potentials"}, "ground_state": {"method": "r²SCAN", "program": "our DFT code", "energy_above_hull_meV_per_atom": 0, "magnetic_order_without_4f_moments": "none"}, "run_times": {"this_property": ["Our DFT code, r²SCAN single point with density of states (22 atoms, 4×4×4 k-mesh, 9×9×9 k-mesh for the density of states): 30 s on 16 vCPUs (Intel Xeon)."]}}